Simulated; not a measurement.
{"formula": "TiFeCoZn", "space_group": "Pmmm", "property": "plasma frequency and Fermi velocity", "method": {"name": "r²SCAN", "program": "The DFT code and BoltzTraP2 26.3.1", "known_error": "In our tests on 28 metals, its plasma frequencies missed the measured ones by 13% in the median and were mostly too high, most of all in the magnets Fe and FeSn, at 1.7 and 2.6 times the measured."}, "notes": ["BoltzTraP2 interpolated the bands from 846 irreducible k-points. The sums over the Fermi surface are at 300 K, without spin–orbit coupling. The plasma frequency is Drude's, unscreened. All electrons are taken to have one mean free path λ, which isn't calculated. Correlations that make electrons heavier are left out.", "These are the figures of the magnetic order that is given, and can change much with that order.", "The remaining notes are on the crystal's structure and ground state.", "r²SCAN puts the magnetic metals Cr, Fe and Co too low in energy beside many of their compounds, so one that has been made can seem unstable, most of all where that element is among its competing phases.", "r²SCAN can give a metal moments that are too large, or that the real one lacks, and can choose the wrong order."], "structure": {"cell": {"a": 3.203, "b": 4.039, "c": 3.917}, "sites": [["Ti", "1a", 0, 0, 0], ["Fe", "1f", 0.5, 0.5, 0], ["Co", "1d", 0.5, 0, 0.5], ["Zn", "1g", 0, 0.5, 0.5]], "relaxed_in": "r²SCAN", "starting_structure": "a calculated one from the Alexandria database"}, "values": {"plasma_frequency_eV": 2.11, "rms_fermi_velocity_1e5_m_per_s": 2.78, "resistivity_times_mean_free_path_1e-16_ohm_m2": 33.8, "lowest_plasma_frequency_eV": 1.83, "highest_plasma_frequency_eV": 2.29, "resistivity_times_mean_free_path_along_best_axis_1e-16_ohm_m2": 29.3, "resistivity_times_mean_free_path_along_worst_axis_1e-16_ohm_m2": 39.3}, "ground_state": {"method": "r²SCAN", "program": "dft", "energy_above_hull_meV_per_atom": 169, "magnetic_order": "antiferromagnetic"}, "notes_on_the_results": {"notes": ["The plasma frequency is 2.29 eV along c, 2.18 along b and 1.83 along a, with a root mean square of 2.11. On their own k-mesh, these sums have 0.28 states per eV and atom at the Fermi level.", "The resistivity times λ is 29.3 × 10⁻¹⁶ Ω m² along c, 34.3 along b and 39.3 along a, with a harmonic mean of 33.8."]}, "run_times": {"this_property": ["r²SCAN single point with band energies, 6 runs (8 atoms, 900 k-points, spin-polarised): from 10 s (bands at 135 k-points) to 60 s (bands at 320 k-points) on 16 vCPUs, summing to 3.5 min.", "BoltzTraP2, band interpolation and Boltzmann transport, 3 runs (8 atoms, 12 bands): from 4 s (135 irreducible k-points) to 7 s (846 irreducible k-points) on 4 vCPUs (AMD EPYC), summing to 15 s.", "Together these used 57 vCPU-minutes."]}}